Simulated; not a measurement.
{"formula": "Sr3CoRhO6", "space_group": "C2/c", "property": "magnetic ground state among collinear orders", "method": {"name": "r²SCAN+U (U = 2.3 eV on Co)", "program": "dft", "known_error": "On oxides and halides with a U in our tests, it told rightly whether a magnet has a net moment or is an antiferromagnet in 158 of 184, missed measured ordered moments by 0.3 μB on average, and gave an order to 10 of 11 that really have none. Its competing phases and elements may have used one too. Put on one zero, their energies agreed within 0.13 meV per atom in nine of ten, but about one magnetic run in fifty ended in another state."}, "notes": ["The moments are spins alone, and a site's is that within a sphere whose radius is about 0.4 of its atom's shortest bond. That holds only a third to three quarters of a 4d or 5d ion's spin.", "A label such as O1 counts that element's sites, in the structure's order.", "With a U, an order of the d orbitals can distort a crystal far more than it really does."], "caution": "Some of these results are doubtful; see the notes after them.", "structure": {"cell": {"a": 9.311, "b": 9.628, "c": 6.588, "beta": 93.9}, "sites": [["Sr", "4e", 0, 0.1147, 0.25], ["Sr", "8f", 0.1829, 0.4318, 0.3819], ["Co", "4e", 0, 0.7439, 0.25], ["Rh", "4c", 0.25, 0.25, 0], ["O", "8f", 0.0572, 0.3463, 0.0296], ["O", "8f", 0.1275, 0.0885, 0.908], ["O", "8f", 0.2295, 0.3169, 0.714]], "relaxed_in": "r²SCAN+U (U = 2.3 eV on Co)", "starting_structure": "a guess, made by putting other elements into another crystal's structure, and relaxing or resizing it with learned potentials"}, "values": {"magnetic_order": "ferromagnetic", "kind_of_order_is_decided_in_this_method": false, "net_moment_μB_per_formula_unit": 4.0, "magnetisation_T": 0.32, "site_moments_μB": {"Co": 2.63, "Rh": 0.52, "O1": 0.06, "O2": 0.1, "O3": 0.11}, "list_of_orders": [{"order": "parallel spins", "energy_meV_per_magnetic_atom": 0}, {"order": "spins opposed in none of the Co–Rh pairs at 2.76 Å and 3/8 at 5.60 Å", "energy_meV_per_magnetic_atom": 0.0}, {"order": "spins opposed in none of the Co–Rh pairs at 2.76 Å and 3/4 at 5.60 Å", "energy_meV_per_magnetic_atom": 0.0}, {"order": "spins opposed in none of the Co–Rh pairs at 2.76 Å and half at 5.60 Å", "energy_meV_per_magnetic_atom": 0.8}, {"order": "Co opposed to Rh (spins opposed in all of the Co–Rh pairs at 2.76 Å and all at 5.60 Å)", "energy_meV_per_magnetic_atom": 8.8}]}, "ground_state": {"method": "r²SCAN+U", "program": "dft", "energy_above_hull_meV_per_atom": 0}, "notes_on_the_results": {"notes": ["By their coarse meshes of k-points, the list's energies can be several meV off.", "The crystal's relaxation began in space group R-3c with 22 atoms in the primitive cell, and didn't keep that symmetry.", "The magnetic order is undecided, since the lowest states are too close to rank with confidence. The values are for one of them.", "This is the lowest state found from 20 collinear starts. The list's distances and energies, per Co or Rh atom, are from rougher runs with fewer k-points, on the structure relaxed from parallel spins. In the rougher runs, an opposed order at 0.0 meV per Co or Rh atom has a gap in r²SCAN+U that is 0.05 eV wider than parallel spins'. The list leaves out further states, from +7.7 up. In the list, the state at +8.8 is a metal.", "The electrons with a U may settle in several states, and this is the lowest that a search found in this cell. The orbitals with a U have less symmetry than the starting structure, and the atoms were free to follow. A run that starts from free atoms' orbitals, with high parallel spins, ends instead in a metal. That lies 59 meV per atom above the lowest state that a search of the orbitals finds, with both on a starting guess that a learned potential had relaxed and DFT hadn't.", "The crystal has moments on Rh, which has no U, and in our tests on such compounds the gap in r²SCAN+U was typically a third of HSE06's.", "The ground state leaves out spin–orbit coupling, which is strong on Rh, and can change or remove the moments, and with them the order and any gap."]}}